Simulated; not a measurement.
{"formula": "Y5Pd2Te", "space_group": "I4/mcm", "property": "plasma frequency and Fermi velocity", "method": {"name": "r²SCAN", "program": "The DFT code and BoltzTraP2 26.3.1", "known_error": "In our tests on 28 metals, its plasma frequencies missed the measured ones by 13% in the median and were mostly too high, most of all in the magnets Fe and FeSn, at 1.7 and 2.6 times the measured."}, "notes": ["BoltzTraP2 interpolated the bands from 851 irreducible k-points. The sums over the Fermi surface are at 300 K, without spin–orbit coupling. The plasma frequency is Drude's, unscreened. All electrons are taken to have one mean free path λ, which isn't calculated. Correlations that make electrons heavier are left out."], "values": {"plasma_frequency_eV": 2.05, "rms_fermi_velocity_1e5_m_per_s": 2.34, "resistivity_times_mean_free_path_1e-16_ohm_m2": 29.4, "lowest_plasma_frequency_eV": 1.98, "highest_plasma_frequency_eV": 2.08, "resistivity_times_mean_free_path_along_best_axis_1e-16_ohm_m2": 27.9, "resistivity_times_mean_free_path_along_worst_axis_1e-16_ohm_m2": 32.9}, "structure": {"cell": {"a": 7.874, "c": 13.346}, "sites": [["Y", "4c", 0, 0, 0], ["Y", "16l", 0.1543, 0.6543, 0.1402], ["Pd", "8h", 0.3621, 0.8621, 0], ["Te", "4a", 0, 0, 0.25]], "relaxed_in": "r²SCAN", "starting_structure": "a calculated one from the Alexandria database"}, "ground_state": {"method": "r²SCAN", "program": "dft", "energy_above_hull_meV_per_atom": 32, "magnetic_order": "none"}, "notes_on_the_results": {"notes": ["The plasma frequency is 2.08 eV in the ab plane and 1.98 along c, with a root mean square of 2.05. On their own k-mesh, these sums have 0.76 states per eV and atom at the Fermi level.", "The resistivity times λ is 27.9 × 10⁻¹⁶ Ω m² in the ab plane and 32.9 along c, with a harmonic mean of 29.4."]}, "run_times": {"this_property": ["r²SCAN single point with band energies, 9 runs (16 atoms, 5×5×5 k-mesh): from 12 s (bands at 27 k-points) to 66 s (bands at 851 k-points) on 16 vCPUs, summing to 4.8 min.", "BoltzTraP2, band interpolation and Boltzmann transport, 5 runs (16 atoms): from 3 s (11 bands, 27 irreducible k-points) to 9 s (12 bands, 851 irreducible k-points) on 4 vCPUs (Intel Xeon), summing to 24 s.", "Together these used 79 vCPU-minutes."]}}